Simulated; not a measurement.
{"formula": "TbVO4", "space_group": "I4_1/amd", "property": "relaxed structure and ground state", "method": {"name": "PBE0", "program": "our DFT code", "in_general": "The crystal is relaxed with density functional theory in our DFT code, a plane-wave PAW code, using PBE0, a hybrid functional with a quarter of exact exchange, with spin. DFT starts from a learned potential's guess (PET-MAD or PET-OMat) where that lies near the starting structure, and from the starting structure too where the guess goes far. A few collinear magnetic orders are tried wherever a moment survives, and the relaxation keeps the starting symmetry unless such an order lowers it. All this is at 0 K, for perfectly ordered crystals, without zero-point energy, spin–orbit coupling, a Hubbard U or long-range dispersion forces. Here r²SCAN relaxes each crystal first and searches its magnetic orders. PBE0 then relaxes it again on a coarser k-mesh, and its energy is corrected to the usual mesh by the change that r²SCAN shows between the two. In HSE06, where we tested it, that leaves an error of about 2 meV per atom in an insulator, and up to 20 in a metal. Where both functionals give a crystal no moments and a gap of over 0.15 eV, and r²SCAN shows that the coarser mesh displaces its structure, that is corrected in the same way.", "caveats": ["Holding 4f in the core can leave false steps in formation energy against La and Lu, which keep it in the valence. We haven't measured them in PBE0. A frozen 4f shell overstates the lanthanides' contraction. In our r²SCAN tests against measured cells, insulators' volumes were typically 2% too large with Pr or Nd and 1 to 2% too small with Dy to Tm, against 0.5% too large with Y, La or Lu.", "Tb's filled 4f level can really lie above the anions' bands, and narrow the gap greatly. Tb₂O₃'s measured optical gap is 3.8 eV (quoted by Gillen et al., arXiv:1208.0503), while in our test HSE06 gave 5.1 with that shell frozen.", "Our PAW files hold the 4f electrons of Tb in the core, as those of a trivalent ion, so its 4f moments and levels are left out unless a method treats that shell by name."]}, "notes": ["Tb is calculated as trivalent, with its 4f electrons held in the core, so their moment and levels are left out. Its PAW file is pslibrary's, regenerated by Quantum ESPRESSO 7.5's atomic code with an added f projector that was set by agreement with VASP."], "values": {"volume_Å3_per_atom": 13.4, "density_g_per_cm3": 5.66, "band_gap_eV": 5.36, "least_direct_gap_eV": 5.36, "magnetic_order_without_4f_moments": "none"}, "structure": {"origin_choice": 2, "cell": {"a": 7.159, "c": 6.276}, "sites": [["Tb", "4a", 0, 0.75, 0.125], ["V", "4b", 0, 0.25, 0.375], ["O", "16h", 0, 0.0679, 0.2025]], "relaxed_in": "PBE0", "starting_structure": "a measured one from the Crystallography Open Database", "before_relaxation": {"space_group": "I4_1/amd", "origin_choice": 2, "cell": {"a": 7.177, "c": 6.329}, "sites": [["Tb", "4a", 0, 0.75, 0.125], ["V", "4b", 0, 0.25, 0.375], ["O", "16h", 0, 0.065, 0.201]]}}, "measured": ["Measured at an unlisted temperature: a = 7.177 Å and c = 6.329 Å (Fuess and Kallel, Journal of Solid State Chemistry 5, 11, 1972; COD 1526059). The relaxed volume is 1.3% smaller. In the measured cell, the relaxed fractional coordinates put every atom within 0.03 Å of its measured place."], "notes_on_the_results": {"notes": ["Relaxed TbVO₄: space group I4_1/amd, 12 atoms in the primitive cell, 13.40 Å³ per atom, 5.66 g/cm³", "Neighbours: Tb has 8 O (4 at 2.33 and 4 at 2.43 Å) [distorted TbO₈ triangular dodecahedron]. V has 4 O at 1.69 Å [VO₄ tetrahedron, angles 101 to 114°]. O has 1 V at 1.69 Å and 2 Tb at 2.33 and 2.43 Å. The shortest Tb–V distance is 3.14 Å, Tb–Tb 3.91 Å and V–V 3.91 Å.", "Formation energy: −3.187 eV per atom, from hcp Tb (space group P6_3/mmc), bcc V (space group Im-3m) and O₂ molecules.", "Holding 4f in the core can leave false steps in formation energy against La and Lu, which keep it in the valence. We haven't measured them in PBE0. A frozen 4f shell overstates the lanthanides' contraction. In our r²SCAN tests against measured cells, insulators' volumes were typically 2% too large with Pr or Nd and 1 to 2% too small with Dy to Tm, against 0.5% too large with Y, La or Lu. Tb's filled 4f level can really lie above the anions' bands, and narrow the gap greatly. Tb₂O₃'s measured optical gap is 3.8 eV (quoted by Gillen et al., arXiv:1208.0503), while in our test HSE06 gave 5.1 with that shell frozen.", "Magnetism: no moments. Tb's 4f moment is left out, since its 4f electrons are held in the core.", "r²SCAN had relaxed the crystal to 13.43 Å³ per atom.", "Band gap (PBE0): 5.36 eV, direct, at Γ. On this structure r²SCAN's gap is 3.44 eV, and direct."]}, "run_times": {"this_calculation": ["Our DFT code, r²SCAN single point, 4 runs (12 atoms): from 4 s (3×3×3 k-mesh) to 10 s (256 k-points) on 4 vCPUs, summing to 27 s.", "Our DFT code, r²SCAN relaxation (12 atoms, 4×4×4 k-mesh, 6 steps): 7 s on 4 vCPUs (AMD EPYC 9R45).", "Our DFT code, PBE0 relaxation (12 atoms, 3×3×3 k-mesh, 5 steps): 66 s on 16 vCPUs (AMD EPYC).", "Our DFT code, r²SCAN single point with band energies, 3 runs (12 atoms, 4×4×4 k-mesh): from 5 s (bands at 10 k-points) to 11 s (bands at 9 k-points) on 4 vCPUs (AMD EPYC), summing to 24 s.", "Our DFT code, PBE0 single point with band energies (12 atoms, 32 k-points, bands at 1 k-point): 17 s on 16 vCPUs (AMD EPYC).", "Together these used 26 vCPU-minutes."]}}